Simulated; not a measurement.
{"formula": "SrTiSn3", "space_group": "P6_3/mmc", "property": "magnetic ground state among collinear orders", "method": {"name": "r²SCAN", "program": "our DFT code", "known_error": "On metals with no moment on V to Ni or in an f shell in our tests, it told rightly whether a magnet has a net moment or is an antiferromagnet in 4 of 7, gave moments to 7 of 18 that have no magnetic order, and made weak magnets' moments several times too large. Its competing phases and elements may have used any of our builds. Put on one zero, their energies agreed within 0.13 meV per atom in nine of ten, but about one magnetic run in fifty ended in another state."}, "notes": ["The moments are spins alone, and a site's is that within a sphere whose radius is about 0.4 of its atom's shortest bond.", "The values with spin–orbit coupling rest on a further run, with no atom moved and the spins started along c. All the others leave it out."], "caution": "Some of these results are doubtful; see the notes after them.", "structure": {"cell": {"a": 6.947, "c": 6.352}, "sites": [["Sr", "2c", "1/3", "2/3", 0.25], ["Ti", "2a", 0, 0, 0], ["Sn", "6h", 0.808, 0.616, 0.25]], "relaxed_in": "r²SCAN", "starting_structure": "a calculated one from the Alexandria database"}, "values": {"magnetic_order": "antiferromagnetic", "kind_of_order_is_decided_in_this_method": false, "net_moment_μB_per_formula_unit": 0.0, "site_moments_μB": {"Ti": [0.12, -0.12]}, "with_spin_orbit": {"sizes_of_spin_moments_μB": {"Ti": 0.18}}, "without_it_on_the_same_k_points": {"sizes_of_spin_moments_μB": {"Ti": 0.19}}, "list_of_orders": [{"order": "the ground state's order (spins opposed in 2/3 of the Ti–Ti pairs at 6.95 Å)", "energy_meV_per_magnetic_atom": -3.0}, {"order": "no moments", "energy_meV_per_magnetic_atom": 0}]}, "ground_state": {"method": "r²SCAN", "program": "our DFT code", "energy_above_hull_meV_per_atom": 61}, "repeats": [{"of": "relaxation and ground state", "report": ["VASP relaxed SrTiSn₃ again in r²SCAN, from our DFT code's structure and magnetic order, with VASP's own PAW files and energies of the elements. Our DFT code's values are in brackets.", "It has space group P6_3/mmc, with a = 6.950 Å (6.947 Å), c = 6.354 Å (6.352 Å).", "Formation energy: −0.448 eV per atom (−0.448).", "Volume: 26.58 Å³ per atom (26.55).", "Gap: 0.00 eV (0.00).", "Largest site moment: 0.13 μB (0.12).", "The repeat started only from the ground state's magnetic order, so it doesn't test which order is lowest."], "run_times": {"this_calculation": ["The learned potential PET-OMat, finite-difference Hessian to precondition DFT's relaxation (20 atoms): 11 s on 4 vCPUs (AMD EPYC).", "VASP, r²SCAN relaxation (20 atoms, 192 k-points, spin-polarised, 3 steps): 80 min on 32 vCPUs (Intel Xeon).", "VASP, r²SCAN single point with band energies (20 atoms, 192 k-points, bands at 71 k-points, spin-polarised): 72 min on 32 vCPUs (AMD EPYC).", "Together these used 81 vCPU-hours."]}}], "notes_on_the_results": {"notes": ["By their coarse meshes of k-points, the list's energies can be several meV off.", "The magnetic order is undecided, since the lowest states are too close to rank with confidence. The values are for one of them. Spins are parallel out to 6.35 Å, and opposed in 2/3 of the Ti–Ti pairs at 6.95 Å and in 2/3 at 7.64 Å. The spins form alternating (100) layers, 6.0 Å apart. Only some starts reach its moments, and DFT often gives such a metal moments that the real one lacks, so this one's may not be real.", "This is the lowest state found from seven collinear starts. The list's distances and energies, per Ti, are from rougher runs with fewer k-points, on the structure relaxed from parallel spins. With the two compared states relaxed and with the full k-points, this state lies 0.8 meV per Ti below the state without moments."]}}